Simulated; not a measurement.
{"fragment": "SiHCl3", "formula": "SiHCl3", "covered_by": "Si*, 21 in the cell, or 13.7 a nm²", "face": "NbSi₂(10-12)", "about": "Part of a network of reactions for the thermal atomic layer deposition of NbSi2 on itself. The slab was cut from the crystal at rev-vdW-DF2's lattice (a = 4.810, c = 6.607 Å), and is 7.6 Å thick, with its lowest 52% of atoms held and Si outermost. In rev-vdW-DF2 it had the lowest surface energy, by only 1 to 3%, of 24 endings of 6 low-index faces that aren't polar, each in its smallest cell, at chemical potentials midway between those of the film's equilibria with its two neighbouring solids. In rev-vdW-DF2's tests of this slab with Cl, CO and an adatom, a finer k-mesh than the energies' moved an energy of adsorption by up to 0.006 eV (0.5%), a wider cell (where the site was the same) by 0.01 eV (1.0%), and more held layers by 0.03 eV (2.5%), where the percentages are of those energies' mean size.", "method": "Plane-wave PAW DFT in our DFT code. rev-vdW-DF2 made the structures and vibrations, from starts that learned potentials proposed, and r²SCAN+rVV10, optB88-vdW and RPBE are single points on those structures. optB88-vdW is close kin to rev-vdW-DF2, so their agreement shows little. RPBE has no dispersion, so it binds large fragments too weakly, to the slab and to each other. A star marks what is adsorbed. Energies are electronic, with no zero-point energy unless they say so. PET-MAD ran with D3 dispersion. The slab is Nb27Si60, with its lowest 45 atoms held, in a cell of 1.53 nm² by 27.5 Å, with a dipole correction. Its k-mesh is 2×2 shifted for structures and 3×3 shifted for energies, which are extrapolated from a Gaussian smearing of 0.2 eV. Each energy had a search for lower electronic states. rev-vdW-DF2's also tested for a magnet, and the other methods have spin only where it found one. In a bond or a structure the slab's atoms are marked (s) and the layer's (l), and z is from the slab's highest atom under the layer alone. Atoms count as bonded within 1.22 times the sum of their covalent radii plus 0.1 Å, and hollows of different stacking aren't told apart. Wavenumbers are with the slab held still, so by the reduced mass the stretch of a bond to one of its atoms is too low, by up to about half where that atom is much the lighter. The layer is held still too, so the stretch of a heavy atom's bond to one of its light atoms can be several times too low. The layer serves as the surface. Its atoms stay near their places in the lowest arrangement found in which all touch the slab, and none of the slab's moves by over about 1.8 Å. Each energy is taken against that layer alone. Whatever the equation names is added to the whole layer. Whether such a layer would form, or last at a process's temperature, isn't tested here.", "the_layer_alone_in_rev-vdW-DF2": {"copies_by_their_bonds": {"Si to 1 Nb and 1 Si": 9, "Si to 1 Si": 4, "Si to 2 Nb and 2 Si": 2, "Si to 1 Nb and 3 Si": 2, "Si to 1 Nb and 2 Si": 2, "Si to 2 Nb and 1 Si": 1, "Si to 2 Si": 1}, "contacts_of_bonding_length_between_copies": {"Si–Si": 29}}, "known_errors": ["Against 9 binding energies of H, O and small molecules on Ru, Rh and Ir, derived from measurements, the mean absolute error was 0.33 eV (29% of the mean size) in rev-vdW-DF2, 0.49 (43%) in r²SCAN+rVV10, 0.33 (29%) in optB88-vdW and 0.29 (25%) in RPBE. In rev-vdW-DF2, all of them were too strong. RPBE's error is mostly that of NH₃ and two alkanes, which it binds too weakly or not at all. In rev-vdW-DF2, 7 differences between them of over 0.2 eV (0.61 on average) were 25% off, and 100% had the right sign. So rev-vdW-DF2 missed our pass mark (0.2 eV and 25%, with differences under 50% off and 85% right in sign). Trends between faces are barely tested. No measured case had a halogen, a precursor or a large ligand, or was on Mo or a compound.", "That check is of clean faces. Among spectators only two values were checked, water's binding among O on Ru and CO's barrier to burning among O on Rh (with 0.44 of a layer, against the measured 0.5), and the mean absolute error was 0.18 eV (20% of the mean size) in rev-vdW-DF2, 0.33 (37%) in r²SCAN+rVV10, 0.18 (21%) in optB88-vdW and 0.27 (30%) in RPBE. These are too few for a pass.", "A lower arrangement may exist. A fragment that is no step's reactant has seldom had such a start.", "Of 161 random states and tops on covered faces, a search twice as long from another seed found one lower by over 0.1 eV for 29 (18%), by 1.12 eV at most, and only a higher one for 25. It found one for 1 of the 2 that had none.", "In 14 random cases with no spin in the narrower cells, VASP's r²SCAN+rVV10 gave the saddles' heights over their two ends within 0.008 eV of this program's on average (1.0% of their mean size), and 0.04 eV at worst."], "search": "The learned potential PET-MAD relaxed 112 starts, and then 64 changes to the lowest. The starts brought the free molecule down onto the layer, so a lower form may lie behind a barrier. Another learned potential relaxed the lowest again, with more starts. DFT relaxed 5 of the proposed structures.", "reaction": "SiHCl3(g) → SiHCl3*", "its_energy_eV": {"covered": {"rev-vdW-DF2": -0.49, "r²SCAN+rVV10": -0.48, "optB88-vdW": -0.6, "RPBE": 0.34, "range": "0.94 eV, 197% of their mean size (0.12 eV without RPBE)", "signs": "differ, but only by RPBE's"}}, "in_rev-vdW-DF2": {"bonded": "no bond to the slab", "bonds_to_the_slab_Å": "none, and the nearest contact is 2.89 Å", "own_bonds_Å": {"Cl1–Si2": 2.05, "Si2–H3": 1.48, "Si2–Cl4": 2.05, "Si2–Cl5": 2.04}, "bader_charge_e": -0.07, "bader_charges_e": {"Cl1": -0.74, "Si2": 2.79, "H3": -0.64, "Cl4": -0.74, "Cl5": -0.74}, "work_function_eV": {"the_layer_alone": 4.68, "with_it": 4.76}, "wavenumbers_cm-1": "13 22 30 36 39 57 163 166 235 458 560 566 740 746 2210", "structure_Å": "Cl1 0.00 0.00 4.66; Si2 1.94 -0.36 4.11; H3 2.00 -0.52 2.64; Cl4 3.10 1.23 4.65; Cl5 2.60 -2.07 5.02"}, "notes": ["So that value says nothing of the layer's effect, and isn't given."], "run_times": ["a search for a fragment's layers with the learned potential PET-MAD (120 atoms): 4,608 s on 16 vCPUs (AMD EPYC).", "anneals by molecular dynamics, and relaxations with a learned potential, and not DFT (108 atoms): 109 s on one shared H100.", "relaxations with a learned potential, and not DFT, 2 runs (108 to 113 atoms): 1 to 8 s each on one shared H100.", "rev-vdW-DF2 relaxation of a slab in our DFT code, 9 runs (108 to 113 atoms): 69 to 245 s each on 16 vCPUs (AMD EPYC, Intel Xeon).", "rev-vdW-DF2 single point on a slab in our DFT code, with a search for lower electronic states, 4 runs (108 to 113 atoms): 25 to 251 s each on 16 vCPUs (AMD EPYC).", "a search for a fragment's poses with the learned potential PET-MAD (113 atoms): 669 s on 16 vCPUs (Intel Xeon).", "r²SCAN+rVV10 single point on a slab in our DFT code, with a search for lower electronic states, 2 runs (108 to 113 atoms): 367 to 526 s each on 16 vCPUs (Intel Xeon).", "optB88-vdW single point on a slab in our DFT code, with a search for lower electronic states, 2 runs (108 to 113 atoms): 140 to 173 s each on 16 vCPUs (Intel Xeon).", "RPBE single point on a slab in our DFT code, with a search for lower electronic states, 2 runs (108 to 113 atoms): 96 to 109 s each on 16 vCPUs (Intel Xeon).", "rev-vdW-DF2 force constants of an adsorbate by finite differences in our DFT code (113 atoms): 1,072 s on 16 vCPUs (Intel Xeon)."]}